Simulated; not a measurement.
{"formula": "WMo2Te4Se2", "space_group": "P3m1", "property": "refractive index and optical absorption", "method": {"name": "r²SCAN+rVV10 by independent particles, moved to HSE06's gap, without excitons, local fields, phonons or spin–orbit coupling", "program": "dft", "known_error": "In our tests on 54 crystals with direct gaps over 1.2 eV, it missed the refractive index measured below the gap by 3% on average, while Abbe numbers were about a quarter too high, and absorption near the edge was often only half the measured."}, "notes": ["Local fields would lower the index and the absorption most for light polarised perpendicular to its layers. In our tests on four layered semiconductors, that index less the one within the layers was 0.2 to 0.6 too high, so a large birefringence may be half the real one, and a small one many times too small or of the wrong sign. If p, d or f levels of W and Te form a band edge, spin–orbit coupling mixes them, which can brighten a weak or forbidden transition, though not one that parity forbids, and can shrink the spread between polarisations.", "The remaining notes are on the crystal's structure and ground state.", "Without spin–orbit coupling, a narrow gap in r²SCAN+rVV10 of a compound of Sb, Te, Hg or Tl can be too wide as well as too narrow."], "caution": "Some of these results are doubtful; see the notes after them.", "values": {"refractive_index_at_long_wavelengths": 3.73, "electronic_permittivity": 13.9, "refractive_index_at_589_nm": 4.5, "refractive_index_at_589_nm_by_polarisation": {"across c": 4.92, "along c": 3.66}, "birefringence_at_long_wavelengths": 0.822, "birefringence_at_589_nm": 1.259, "abbe_number": null, "onset_of_direct_absorption_at_1_per_μm_eV": 1.47, "onset_above_band_gap_eV": 0.6, "onset_of_direct_absorption_at_10_per_μm_eV": 1.73, "direct_absorption_at_589_nm_per_μm": 30, "efficiency_of_an_ideal_solar_cell_0.5_μm_thick_by_direct_absorption_percent": 16.2}, "structure": {"cell": {"a": 3.451, "c": 21.477}, "sites": [["W", "1a", 0, 0, 0], ["Mo", "1a", 0, 0, 0.348], ["Mo", "1b", "1/3", "2/3", 0.6826], ["Te", "1a", 0, 0, 0.5974], ["Te", "1a", 0, 0, 0.7677], ["Te", "1b", "1/3", "2/3", 0.2629], ["Te", "1b", "1/3", "2/3", 0.4332], ["Se", "1b", "1/3", "2/3", 0.0752], ["Se", "1b", "1/3", "2/3", 0.9248]], "relaxed_in": "r²SCAN+rVV10", "starting_structure": "a calculated one from the Alexandria database"}, "ground_state": {"method": "r²SCAN+rVV10", "program": "dft", "energy_above_hull_meV_per_atom": 42, "magnetic_order": "none"}, "notes_on_the_results": {"notes": ["Every transition is moved up by 0.27 eV, which makes the least direct gap 0.87 eV, as in HSE06. That is also its band gap.", "The transition across r²SCAN+rVV10's least direct gap, at H, is weak: its Kane energy 2|p|²/m is 0.01 eV, as a mean over polarisations (0.02 across c and 0.00 along c). The first transition at that point whose mean Kane energy is 1 eV or more lies 0.62 eV higher.", "Direct absorption that is under 1 per μm, but can still matter in a thick piece, begins at the least direct gap of 0.87 eV.", "Some polarisation reaches 1 per μm at 1.47 eV, and at 1.78 eV all of them do, a spread of 0.31 eV. By axis, it is first reached at 1.47 eV across c and 1.78 eV along c.", "Up to 8 eV, the mean ε₂, smoothed, has peaks of 13 at 2.2 eV, 15 at 3.3 eV and 15 at 3.9 eV.", "Light of 589 nm lies above the direct gap, so the index there is the real part of a complex one, which we haven't tested and which can change fast with the wavelength. The mean index doesn't rise from 656 nm to 486, where it is 4.58 and 3.84, so it has no Abbe number.", "Sunlight (AM1.5G) offers 52.1 mA/cm² above the band gap of 0.87 eV, of which a film 500 nm thick on a mirror, with no reflection at its front, absorbs 30.8. With only the radiative loss of a perfect absorber with that gap, a film's efficiency would be 16.2%.", "Spin–orbit coupling, which is left out, narrows the least direct gap by 0.16 eV, and may move the onsets by as much.", "The onsets share the error of HSE06's gap. In our tests on 27 semiconductors to which it gave under 1 eV, HSE06 missed the measured gap by 0.2 eV on average."]}, "run_times": {"this_property": ["HSE06 single point with band energies (9 atoms, 144 k-points, bands at 4 k-points): 97 s on 16 vCPUs (AMD EPYC).", "HSE06 single point (9 atoms, 144 k-points): 3.0 min on 16 vCPUs (AMD EPYC).", "r²SCAN+rVV10 single point with independent-particle optics, 2 runs (9 atoms, 200 k-points): 47 s (1 k-point for the optics, 29 empty bands) and 15 min (56 empty bands) on 4 vCPUs (AMD EPYC).", "Together these used 2.3 vCPU-hours."]}}